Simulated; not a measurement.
{"formula": "Nb3Al2", "space_group": "P4/mbm", "property": "electric field gradients and quadrupole couplings", "method": {"name": "r²SCAN", "program": "dft", "known_error": "In our tests on 74 crystals, 83 quadrupole couplings of various elements lay typically 10% from the measured ones, and within 25% four times in five, though small ones can be far off."}, "notes": ["The gradients are for atoms at rest. Vzz is the tensor's principal value of largest size. A coupling is the size of eQVzz/h, for the isotope's tabulated quadrupole moment Q (Stone, IAEA, INDC(NDS)-0833, 2021). A site's number counts its element's sites in the structure's order."], "caution": "Some of these results are doubtful; see the notes after them.", "values": {"sites": {"Nb1": {"Vzz_1e21_V_per_m2": 2.13, "asymmetry": 0.0, "isotope": "93Nb", "quadrupole_coupling_size_MHz": 16.5, "highest_NQR_line_MHz": 2.75}, "Nb2": {"Vzz_1e21_V_per_m2": -3.3, "asymmetry": 0.48, "isotope": "93Nb", "quadrupole_coupling_size_MHz": 25.6, "highest_NQR_line_MHz": 4.18}, "Al": {"Vzz_1e21_V_per_m2": 1.06, "asymmetry": 0.54, "Vzz_axis": "along c", "isotope": "27Al", "quadrupole_coupling_size_MHz": 3.77, "highest_NQR_line_MHz": 1.08}}}, "structure": {"cell": {"a": 6.999, "c": 3.493}, "sites": [["Nb", "2a", 0, 0, 0], ["Nb", "4h", 0.1746, 0.6746, 0.5], ["Al", "4g", 0.3744, 0.8744, 0]], "relaxed_in": "r²SCAN", "starting_structure": "a calculated one from the Alexandria database"}, "ground_state": {"method": "r²SCAN", "program": "dft", "energy_above_hull_meV_per_atom": 36, "magnetic_order": "none"}, "notes_on_the_results": {"notes": ["By Löwdin's projections, Al's p orbital along the axis of Vzz holds 0.77 electrons, and the two across it 0.81 each on average. These counts move charge from anions to cations, so they compare only between sites with like neighbours, and to about 0.03 electron. In our tests an imbalance of under 0.2 electron followed the gradient poorly.", "At Nb1 and Nb2, a coarser mesh of k-points may change the gradient by up to a quarter, or by 0.04 × 10²¹ V/m² where it is small."]}, "run_times": {"this_property": ["r²SCAN single point with electric field gradients (10 atoms, 2,352 k-points): 12 s on 16 vCPUs (AMD EPYC).", "r²SCAN single point with electric field gradients (10 atoms, 1,078 k-points): 16 s on 4 vCPUs (AMD EPYC).", "r²SCAN single point (10 atoms, 504 k-points): 14 s on 4 vCPUs (AMD EPYC).", "Together these used 5.2 vCPU-minutes."]}}